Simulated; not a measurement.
{"conductor": "Re (hcp)", "boundary": "(10-11)[1-210] symmetric tilt boundary", "disorientation_deg": 56, "series": ["The resistance of grain boundaries in Re (hcp): symmetric tilt about [1-210]", "The resistance of grain boundaries in Re (hcp): twins by 180° about the boundary's normal", "The resistance of the (10-11)[1-210] symmetric tilt boundary in hcp conductors"], "method": "Landauer transmission at zero bias between two semi-infinite perfect crystals, from plane-wave PAW DFT in our DFT code, in r²SCAN, PBEsol, LAK (the meta-GGA of Lebeda, Aschebrock and Kümmel) and PBEsol+SOC (with spin–orbit coupling), all on one structure. The junction's potential comes from a slab of 46 atoms, with about 15 Å or more of each crystal, k-points that span 38 Å or more, a Gaussian smearing of 0.1 eV and no search for lower electronic states. Each crystal's potential comes from a bulk run of its own. The plane waves fade out smoothly around 420 eV in r²SCAN, 330 eV in PBEsol, 570 eV in LAK and 330 eV in PBEsol+SOC. The conductance per area, G, is averaged over the electrons' energies at 300 K, with the atoms at rest, and is summed over 1,165 inequivalent k-points in r²SCAN, which the program refined. With G₁ and G₂ the perfect crystals' ballistic conductances, the specific resistance is 1/G − (1/G₁ + 1/G₂)/2, a formula that takes the arriving electrons' directions to be randomised. 1 fΩ m² is 10⁻¹⁵ Ω m². In r²SCAN, PBEsol, LAK and PBEsol+SOC we left out the program's second self-consistent run, at 300 K and on refined k-points.", "structure_found_by": "The clean boundary is flat, ordered and at 0 K. 1,107 trials on interatomic potentials, ranked by the learned potential PET-MAD, proposed its forms. r²SCAN relaxed the best in a periodic bicrystal, whose boundaries are about 13 Å apart, and this is the lowest that ended soundly, or the simplest that ties with it. It was then set between two perfect crystals at r²SCAN's lattice, which were held at the offset of that bicrystal's grains, and r²SCAN relaxed the 19 Å between them again, in a slab with about 7 Å or more of each.", "tests": "On 15 ordered grain boundaries in 11 conductors, 25 Å of each crystal in the slab changed the resistance by at most 0.5%. Relaxing a region about 10 Å thicker around each of those boundaries changed its resistance by at most 2%. As a second code, SIESTA with TBtrans repeated 200 of our smaller ordered boundaries in PBEsol, on the same structures and by the same formula. Of those, 95 had a guest, and 183 were drawn at random. It gave no result on 2 more. Our DFT code's whole resistance differed from SIESTA's by a median 1.3%, and by at most 20%.", "lab_check": "This method missed its lab check. As a share of what measured polycrystals show for each boundary crossed, which is itself uncertain by up to twofold, the median resistance of clean coincidence boundaries was about 90% in Al, 20% in Cu and 20% in Ni. Against less certain measurements it was about 50% in Au and 80% in Mo. Aluminium's coherent twin resisted 9 times as much as in its one measurement, in each of two programs. Earlier studies by this method missed too, as real boundaries in bulk metals resisted more than the calculated ones.", "doubts": ["Some of these results are doubtful; see the notes after them."], "results": {"r²SCAN": {"specific_resistance_fOhm_m2": 0.633, "conductance_per_fOhm_m2": 0.6851, "perfect_crystal's_ballistic_conductance_per_fOhm_m2": 1.21, "percent_of_channels_reflected": 43.4, "program's_estimate_of_the_k_sum's_error_in_the_conductance_percent": 0.7}, "PBEsol": {"specific_resistance_fOhm_m2": 0.608, "conductance_per_fOhm_m2": 0.709, "perfect_crystal's_ballistic_conductance_per_fOhm_m2": 1.25, "percent_of_channels_reflected": 43.1, "program's_estimate_of_the_k_sum's_error_in_the_conductance_percent": 0.7}, "LAK": {"specific_resistance_fOhm_m2": 0.691, "conductance_per_fOhm_m2": 0.6344, "perfect_crystal's_ballistic_conductance_per_fOhm_m2": 1.13, "percent_of_channels_reflected": 43.9, "program's_estimate_of_the_k_sum's_error_in_the_conductance_percent": 0.6}, "PBEsol+SOC": {"specific_resistance_fOhm_m2": 0.776, "conductance_per_fOhm_m2": 0.5547, "perfect_crystal's_ballistic_conductance_per_fOhm_m2": 0.974, "percent_of_channels_reflected": 43.1, "program's_estimate_of_the_k_sum's_error_in_the_conductance_percent": 0.7}}, "range_across_methods_as_percent_of_their_mean": 24.8, "resistivity_that_one_such_boundary_across_a_line_every_10_nm_would_add_uOhm_cm": {"r²SCAN": 6.33, "PBEsol": 6.08, "LAK": 6.91, "PBEsol+SOC": 7.76}, "copper_calculated_likewise": {"boundary": "Σ5 (210)[001] symmetric tilt boundary", "specific_resistance_fOhm_m2": {"r²SCAN": 0.142, "PBEsol": 0.14, "LAK": 0.146}, "this_boundary's_over_that": {"r²SCAN": 4.5, "PBEsol": 4.3, "LAK": 4.7}}, "the_boundary": {"about": "In r²SCAN, for the clean boundary in the periodic bicrystal. A bond joins atoms within 3.32 Å. An atom is disturbed if its neighbours lie, as a root mean square, over a tenth of the shortest bond from their places in either grain.", "lattice_constants_A": [2.758, 2.758, 4.462], "energy_J_m2": 0.353, "excess_volume_A3_per_A2": 0.03, "repeat's_area_A2": 14.0, "the_boundary's_plane_is": "a mirror", "disturbed_atoms_per_nm2": 14.3, "net_bonds_missing_per_nm2": 0.0, "shortest_distances_A": {"bicrystal": {"Re–Re": 2.6}, "bulk": {"Re–Re": 2.74}}}, "its_electrons": {"method": "r²SCAN", "percent_reflected_at_0.15_eV_below_the_Fermi_level_at_it_and_0.15_eV_above": [45, 43, 43], "least_and_most_Bader_charge_e": {"between_the_crystals": {"Re": [-0.02, 0.02]}, "in_the_lower_crystal": {"Re": 0.0}}}, "structure": {"repeat_in_the_plane_A": [[2.7583, 0.0, 0.0], [-1.3791, 5.0611, 0.0]], "lower_crystal": {"fills_the_heights_below_A": 3.174, "vectors_A": [[-2.7583, 0.0, 0.0], [-1.3791, -5.0611, 0.0], [1.3791, 1.1274, 2.1059]], "atoms_A": [["Re", -1.379, 1.359, 6.508], ["Re", 0.0, 3.702, 6.157]]}, "atoms_between_A": [["Re", 1.379, 2.579, 4.059], ["Re", 0.0, 0.242, 4.391], ["Re", 0.0, 3.709, 6.163], ["Re", 1.379, 1.351, 6.512], ["Re", 1.379, 4.829, 8.287], ["Re", 0.0, 2.504, 8.594], ["Re", 1.379, 0.937, 10.377], ["Re", 1.379, 3.549, 10.727], ["Re", 0.0, 4.764, 12.665], ["Re", 0.0, 2.039, 12.665], ["Re", 1.379, 3.549, 14.604], ["Re", 1.379, 0.937, 14.954], ["Re", 0.0, 2.504, 16.737], ["Re", 1.379, 4.829, 17.044], ["Re", 1.379, 1.351, 18.819], ["Re", 0.0, 3.709, 19.168], ["Re", 0.0, 0.242, 20.939], ["Re", 1.379, 2.579, 21.272]], "upper_crystal": {"fills_the_heights_above_A": 22.157, "vectors_A": [[2.7583, 0.0, 0.0], [1.3791, 5.0611, 0.0], [-1.3791, -1.1274, 2.1059]], "atoms_A": [["Re", 2.758, 3.702, 19.174], ["Re", 1.379, 1.359, 18.823]]}}, "notes_on_the_results": {"doubts": ["In the transmission's longer slab r²SCAN leaves a force of 0.11 eV/Å on a relaxed atom."]}, "run_times": ["r²SCAN relaxation between two leads, in our DFT code (30 atoms): 27 s on 16 vCPUs (AMD EPYC 9R45).", "r²SCAN transmission in our DFT code (46 atoms): 310 s on 16 vCPUs (AMD EPYC 9R45).", "PBEsol transmission in our DFT code (46 atoms): 447 s on 16 vCPUs (Intel Xeon 6975P-C).", "LAK transmission in our DFT code (46 atoms): 449 s on 16 vCPUs (AMD EPYC 9R45).", "PBEsol+SOC transmission in our DFT code (46 atoms): 1,542 s on 32 vCPUs (AMD EPYC 9755)."]}